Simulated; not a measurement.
{"formula": "YAuO2", "space_group": "R-3m", "property": "effective masses", "method": {"name": "r²SCAN without spin–orbit coupling or phonons, as the bare bands' conductivity masses, averaged over each edge's carriers at 300 K", "program": "The DFT code and BoltzTraP2 26.3.1", "known_error": "In our tests against HSE06 with spin–orbit coupling, r²SCAN's mean masses were 8% off for the electrons of 12 semiconductors and 13% off for the holes of nine, which were mostly too light."}, "notes": ["A carrier's mass is the harmonic mean over directions.", "The distance to the next band is the least at one k-point, among the states within 0.1 eV of the edge.", "Spin–orbit coupling on its heavy atoms can change the masses markedly.", "Coordinates of k are in the reciprocal axes of the conventional cell.", "The remaining notes are on the crystal's structure and ground state.", "In our tests on compounds of Rh, Ir, Pd, Pt or Au with oxygen or a halogen, the gap in r²SCAN was typically 30 to 50% narrower than HSE06's, which may itself be too wide.", "With spin–orbit coupling a gap in r²SCAN is usually too narrow, so it needn't be nearer the real one than the gap without."], "values": {"electron_mass_mₑ": 0.44, "electron_masses_by_direction_mₑ": {"in the ab plane": 0.35, "along c": 0.88}, "electron_density_of_states_mass_mₑ": 1.1, "effective_density_of_conduction_states_at_300_K_per_cm3": 3e+19, "conduction_bottom_at": "zone-boundary point k = (0.5, 0, 0.5)", "distance_to_the_next_conduction_band_eV": 1.76, "hole_mass_mₑ": 1.0, "hole_masses_by_direction_mₑ": {"in the ab plane": 0.74, "along c": 5.1}, "hole_density_of_states_mass_mₑ": 5.7, "effective_density_of_valence_states_at_300_K_per_cm3": 3.4e+20, "valence_top_at": "zone-boundary point k = (0.5, 0, 0.5)", "distance_to_the_next_valence_band_eV": 0.48}, "structure": {"cell": {"a": 3.556, "c": 18.08}, "sites": [["Y", "3a", 0, 0, 0], ["Au", "3b", 0, 0, 0.5], ["O", "6c", 0, 0, 0.3883]], "relaxed_in": "r²SCAN", "starting_structure": "a calculated one from the Alexandria database"}, "ground_state": {"method": "r²SCAN", "program": "dft", "energy_above_hull_meV_per_atom": 60, "magnetic_order": "none"}, "run_times": {"this_property": ["r²SCAN single point with band energies, 5 runs (4 atoms, 196 k-points): from 5 s to 10 s (both of those: bands at 320 k-points) on 4 vCPUs (AMD EPYC), summing to 38 s.", "BoltzTraP2, band interpolation and Boltzmann transport (4 atoms, 3 bands, 613 irreducible k-points): 13 s on 4 vCPUs (AMD EPYC).", "Together these used 3.4 vCPU-minutes."]}}